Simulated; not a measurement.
{"formula": "K2AcPuSe4", "space_group": "P2/m", "property": "effective masses", "method": {"name": "r²SCAN+rVV10 without spin–orbit coupling or phonons, as the bare bands' conductivity masses, averaged over each edge's carriers at 300 K", "program": "The DFT code and BoltzTraP2 26.3.1", "known_error": "We have no test on magnets or on bands as narrow as its electrons', whose masses depend strongly on the functional, and whose real carriers often hop as small polarons."}, "notes": ["A carrier's mass is the harmonic mean over directions.", "The distance to the next band is the least at one k-point, among the states within 0.1 eV of the edge.", "A density-of-states mass is that of one band with both spins which would hold as many carriers.", "The moments are held in their order, which a real crystal may have lost at 300 K. Another order, even of nearly the same energy, can halve or double a heavy mass.", "Values are capped at 50 mₑ. A heavier mass is only rough, and the interpolation's noise can make it far too light.", "In reality an actinide's 5f bands are much changed by spin–orbit coupling and by correlation, which are left out, so the figures for any edge that is made of them are only a rough guide.", "Coordinates of k are in the reciprocal axes of the conventional cell.", "The remaining notes are on the crystal's structure and ground state.", "A partly filled 5f shell has several states in r²SCAN, and a calculation can end in one that is up to 0.1 eV per atom above the lowest, with another gap and another ranking of the magnetic orders.", "r²SCAN puts the filled 5f levels of plutonium too high and the empty ones too low, so the real gap may be much wider than r²SCAN's.", "With spin–orbit coupling a gap in r²SCAN+rVV10 is usually too narrow, so it needn't be nearer the real one than the gap without.", "r²SCAN+rVV10 can choose the wrong magnetic order, or give one to a crystal that really has none."], "caution": "Some of these results are doubtful; see the notes after them.", "values": {"electron_mass_mₑ": 8.0, "electron_masses_by_direction_mₑ": {"along b": 2.9, "at 9° from the normal to the bc plane": 47, "at 9° from c": "over 50"}, "electron_density_of_states_mass_mₑ": 6.7, "effective_density_of_conduction_states_at_300_K_per_cm3": 4.3e+20, "conduction_bottom_at": "zone-boundary point k = (0, 0.5, 0.5)", "distance_to_the_next_conduction_band_of_its_spin_eV": 0.14, "distance_to_the_conduction_bottom_of_the_other_spin_eV": 1.05, "hole_mass_mₑ": 2.3, "hole_masses_by_direction_mₑ": {"along b": 1.1, "along a": 3.3, "normal to the ab plane": 17}, "hole_density_of_states_mass_mₑ": 2.4, "effective_density_of_valence_states_at_300_K_per_cm3": 9.3e+19, "valence_top_at": "Γ", "distance_to_the_next_valence_band_of_its_spin_eV": 0.02, "distance_to_the_valence_top_of_the_other_spin_eV": 1.11}, "structure": {"cell": {"a": 7.646, "b": 4.444, "c": 7.967, "beta": 108.78}, "sites": [["K", "1a", 0, 0, 0], ["K", "1e", 0.5, 0.5, 0], ["Ac", "1f", 0, 0.5, 0.5], ["Pu", "1g", 0.5, 0, 0.5], ["Se", "2m", 0.2526, 0, 0.7199], ["Se", "2n", 0.2754, 0.5, 0.2878]], "relaxed_in": "r²SCAN+rVV10", "starting_structure": "a calculated one from the Alexandria database"}, "ground_state": {"method": "r²SCAN+rVV10", "program": "dft", "energy_above_hull_meV_per_atom": 12, "magnetic_order": "ferromagnetic", "kind_of_order_is_decided_in_this_method": false}, "notes_on_the_results": {"notes": ["Electrons, whose edge lies at the zone-boundary point k = (0, 0.5, 0.5): 2.89 mₑ along b, 46.6 at 9° from the normal to the bc plane and 130 at 9° from c, with a harmonic mean of 7.99. Their density-of-states mass, that of one band with both spins which would hold as many carriers as all their valleys do, is 6.68 mₑ. At the edge's own wavevector, the next band of its spin lies 0.19 eV higher. Among the states within 0.1 eV of the edge, that vertical distance falls to about 0.14 eV. The other spin's edge lies about 1.05 eV higher.", "HSE06 puts the conduction bottom at zone-boundary point k = (0.5, 0.5, −0.5), so the electrons' masses may differ from these.", "The gap of these bands, 0.75 eV, is well under HSE06's, 2.29, so their edges may be other states than the real ones, or have other shapes.", "The remaining notes are on the crystal's structure and ground state.", "The ground state's moments on plutonium are the spins alone, without the orbital moments that spin–orbit coupling brings. The real moments on plutonium, and their order, may be quite different, or they may vanish.", "The magnetic order is undecided, since the lowest states are too close to rank with confidence."]}, "run_times": {"this_property": ["r²SCAN+rVV10 single point with band energies, 6 runs (8 atoms, 192 k-points, spin-polarised): from 85 s (bands at 260 k-points) to 2.2 min (bands at 291 k-points) on 16 vCPUs (Intel Xeon), summing to 11 min.", "BoltzTraP2, band interpolation and Boltzmann transport (8 atoms, 5 bands, 619 irreducible k-points): 27 s on 4 vCPUs (Intel Xeon).", "Together these used 2.9 vCPU-hours."]}}